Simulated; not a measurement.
{"material": "amorphous SiO₂/largely crystalline HfO₂ with an oxide layer of Sr", "family": "dipole layers between amorphous silica and largely crystalline hafnia", "design": {"dopant": "Sr", "codopant": null, "share": 50}, "added_cations_1e14_per_cm2": {"Sr": 7.26}, "method": "Learned potentials made this structure. NEP89 quenched the two films, and PET-MAD relaxed them, and then, with every mass set to 25 u, melted the middle of the stack at 5000 K, held it at 3200 K for 4.5 ps, cooled it to 1400 K in 9 ps and then to 100 K, and relaxed it. r²SCAN at 500 eV (PAW, Γ point, dipole correction) then relaxed it for up to 12 steps, towards 0.12 eV/Å. Atoms tagged 0 stayed where the potentials put them, and those tagged 2 moved as one body. The undoped stacks' and crystalline oxides' values were calculated beforehand in the DFT code, with the same PAW files. A threshold shift is the vacuum step of a blank, which is the same stack with a layer of HfO₂, less this stack's.", "check_against_measurements": "This method missed its check: for six elements, differences between mean shifts were 0.32 V off, where 0.25 was allowed and predicting no change gives 0.44. That supports a large change's direction, and not its size. The other quantities are unchecked. Measured with Sr alone, in other stacks: the most negative of five caps of unknown dose (Kirsch et al., Applied Physics Letters, 2008), whose shifts were 0.25 to 0.6 V in size (Sivasubramani et al., VLSI Symposium 2007).", "limits": "There is no silicon channel, gate metal or fixed charge, and the layer was put at the interface by hand. The potentials have no explicit long-range electrostatics. PET-MAD's energies favour large dipoles more than r²SCAN's do, so it probably exaggerates differences between layers. The slab's free faces can set its gap. The melt's height is fixed by an assumed volume for each oxide, which the added thickness mostly repeats.", "note": "This is one small glass. Its step scatters from glass to glass by 0.6 to 1.2 V, depending on the layer, so only the mean of many is a prediction. A state's shares are as the DFT code divides it among the atoms, and another division would give other shares.", "zero_of_the_shifts": "The blank only adds HfO₂ to HfO₂, which should shift nothing, yet its vacuum step lies 0.26 ± 0.05 V from that of the stack with no layer, for an unknown cause. So the zero of these shifts is unsure by about that much, and those from the blank were mostly more negative than the measured ones.", "threshold_shift_of_all_cells_V": {"mean": -1.185, "standard_error": 0.085, "cells": 127, "mean_from_the_stack_with_no_layer": -0.909}, "r2SCAN": {"vacuum_step_hafnia_less_silica_eV": -1.137, "slab_gap_eV": 3.749, "highest_filled_state_shares": {"O": 0.94, "Si": 0.04, "Hf": 0.0, "Sr": 0.02}, "lowest_empty_state_shares": {"O": 0.52, "Si": 0.06, "Hf": 0.05, "Sr": 0.37}, "threshold_shift_V": -0.129, "largest_force_left_eV_per_angstrom": 0.095, "dopants": {"Sr": {"effective_coordination_number": 4.86, "oxygen_bond_angstrom": 2.495, "share_of_its_oxygens_on_Si": 0.54, "share_of_its_oxygens_on_Hf": 0.54}}, "Si_O_Si_bridges": 43, "oxygens_on_one_Si": 11, "O_O_bonds": 0}, "structure_from_the_learned_potentials": {"cell_angstrom": [10.5, 10.5, 29.0], "elements": "O O Si O O O O O O Si Si O Si Si Si O O O Si O O O Si O O O Si Si O O Si O O O Si O Si O O Si O O O O O Si O Si O Si Si O O Si Si Si O O O O O Si O O O O Si Si O O O O Hf O O Hf Hf O O Hf O O O Hf O O O O O O O O O Hf O O O Hf Hf O O Hf O Hf O O Hf O Hf O Hf O O O Hf O Hf Hf O O O O O Hf Hf O Hf Hf Hf Hf O O O O O O Hf O O O O Hf O O O O Sr Sr O Sr Sr Sr O O O O Sr Sr Sr O", "tags": "0111101110000010111110111110000101101110001000100110001101101110110101012112212111112221121122221122211112222121211112222211211211111122112222221111111111111111", "positions_angstrom": [[4.499, 5.243, 7.983], [1.974, 2.392, 9.491], [3.726, 2.823, 16.479], [5.076, 6.65, 12.606], [3.56, 8.592, 11.778], [5.368, 9.921, 7.813], [3.977, 4.468, 13.273], [9.497, 10.472, 14.857], [9.411, 4.56, 13.387], [0.792, 3.009, 8.634], [7.914, 2.068, 6.359], [8.447, 5.785, 8.493], [2.76, 0.124, 5.619], [0.438, 2.083, 5.849], [9.332, 5.065, 9.711], [2.792, 8.955, 5.206], [3.78, 2.074, 11.349], [9.041, 8.159, 10.814], [8.192, 5.188, 12.58], [8.335, 4.955, 10.979], [0.032, 6.105, 10.095], [0.823, 3.657, 5.464], [4.859, 7.7, 11.381], [6.138, 1.038, 9.784], [1.208, 8.51, 10.264], [7.425, 1.29, 14.111], [2.954, 0.478, 14.672], [3.788, 9.513, 8.007], [1.086, 4.467, 7.915], [6.609, 2.054, 5.354], [2.963, 7.455, 6.036], [4.453, 6.932, 10.0], [4.731, 3.863, 5.729], [6.964, 9.446, 15.245], [4.386, 5.352, 9.625], [4.02, 1.155, 5.201], [2.714, 3.114, 10.706], [0.51, 7.259, 12.408], [6.324, 8.423, 11.251], [8.201, 5.135, 7.036], [9.337, 1.757, 5.606], [6.716, 5.608, 6.467], [1.889, 0.147, 11.609], [8.079, 3.522, 7.064], [2.84, 0.066, 7.238], [6.01, 0.874, 8.229], [5.376, 4.696, 10.791], [5.057, 2.26, 5.887], [9.622, 5.495, 6.266], [2.565, 1.406, 12.442], [8.007, 10.267, 14.306], [3.342, 8.028, 7.514], [1.396, 0.926, 5.159], [5.08, 5.308, 6.454], [2.481, 9.373, 10.79], [5.221, 5.002, 12.441], [7.493, 1.018, 7.55], [2.527, 9.609, 15.318], [3.811, 1.427, 15.688], [1.676, 6.366, 6.053], [1.708, 2.896, 12.01], [7.83, 8.205, 11.895], [9.966, 3.544, 9.486], [4.261, 6.503, 5.656], [3.422, 9.747, 9.56], [6.707, 4.57, 13.028], [0.707, 5.04, 6.403], [0.07, 7.53, 10.905], [0.707, 1.94, 7.431], [2.997, 4.632, 10.199], [5.08, 1.998, 7.5], [8.048, 9.524, 12.814], [9.115, 4.725, 22.302], [4.323, 10.349, 18.058], [7.377, 7.772, 18.052], [3.863, 2.138, 23.408], [7.363, 2.139, 23.41], [5.15, 3.6, 16.351], [5.612, 6.087, 23.783], [10.417, 6.051, 16.38], [2.129, 2.268, 19.958], [5.638, 7.531, 20.043], [9.127, 7.569, 19.983], [9.088, 9.012, 18.524], [0.359, 8.862, 22.026], [9.116, 3.283, 23.832], [3.863, 8.861, 22.023], [0.496, 5.115, 18.23], [7.348, 10.289, 18.201], [3.867, 6.139, 21.824], [7.369, 2.536, 18.015], [9.311, 7.312, 15.449], [7.357, 8.86, 22.024], [9.108, 9.974, 22.309], [7.361, 6.141, 21.824], [9.108, 0.839, 23.782], [3.838, 4.969, 18.279], [0.424, 6.494, 19.728], [5.611, 9.977, 22.312], [7.367, 3.611, 22.016], [2.112, 3.28, 23.825], [0.372, 1.087, 19.663], [5.602, 2.263, 19.831], [5.68, 3.802, 18.496], [9.082, 4.996, 20.052], [0.363, 6.141, 21.823], [5.616, 4.727, 22.301], [5.612, 0.842, 23.788], [0.36, 7.384, 23.412], [5.622, 10.226, 20.224], [3.861, 7.385, 23.412], [3.752, 2.429, 18.077], [9.107, 8.529, 23.837], [2.09, 5.007, 20.203], [9.092, 3.723, 18.375], [2.162, 7.476, 19.63], [7.395, 6.387, 19.706], [0.361, 2.138, 23.406], [2.111, 6.085, 23.779], [3.865, 3.609, 22.014], [2.111, 0.838, 23.779], [0.359, 0.89, 21.823], [4.343, 7.564, 17.795], [7.38, 1.169, 19.73], [7.358, 7.385, 23.413], [0.355, 2.576, 18.155], [2.033, 3.726, 18.599], [2.111, 9.972, 22.307], [5.686, 8.931, 18.594], [3.88, 6.441, 19.672], [2.164, 10.293, 20.085], [9.093, 2.24, 19.885], [5.656, 5.006, 20.154], [9.063, 10.222, 20.19], [3.869, 0.89, 21.825], [2.111, 8.528, 23.835], [3.843, 0.993, 19.708], [9.372, 4.291, 16.391], [7.358, 0.891, 21.826], [0.363, 3.61, 22.012], [5.608, 8.532, 23.841], [2.115, 4.724, 22.301], [9.112, 6.087, 23.78], [5.614, 3.285, 23.827], [1.498, 6.319, 15.26], [0.018, 7.568, 17.865], [2.197, 9.069, 17.759], [9.743, 2.442, 14.727], [7.917, 6.835, 12.803], [0.477, 8.697, 14.289], [7.13, 7.098, 15.609], [6.256, 1.056, 16.301], [7.263, 5.082, 18.136], [1.726, 1.357, 13.971], [3.848, 0.584, 13.29], [0.094, 10.304, 18.13], [3.702, 5.825, 15.92], [6.015, 1.218, 11.979], [1.42, 5.163, 13.032], [2.41, 3.716, 16.332]]}, "structure_after_r2SCAN": {"cell_angstrom": [10.5, 10.5, 29.0], "elements": "O O Si O O O O O O Si Si O Si Si Si O O O Si O O O Si O O O Si Si O O Si O O O Si O Si O O Si O O O O O Si O Si O Si Si O O Si Si Si O O O O O Si O O O O Si Si O O O O Hf O O Hf Hf O O Hf O O O Hf O O O O O O O O O Hf O O O Hf Hf O O Hf O Hf O O Hf O Hf O Hf O O O Hf O Hf Hf O O O O O Hf Hf O Hf Hf Hf Hf O O O O O O Hf O O O O Hf O O O O Sr Sr O Sr Sr Sr O O O O Sr Sr Sr O", "tags": "0111101110000010111110111110000101101110001000100110001101101110110101012112212111112221121122221122211112222121211112222211211211111122112222221111111111111111", "positions_angstrom": [[4.499, 5.243, 7.983], [1.959, 2.39, 9.505], [4.341, 2.871, 16.445], [5.101, 6.562, 12.588], [3.634, 8.543, 11.785], [5.368, 9.921, 7.813], [4.166, 4.299, 13.248], [9.861, 10.451, 14.558], [9.526, 4.55, 13.345], [0.792, 3.009, 8.634], [7.914, 2.068, 6.359], [8.447, 5.785, 8.493], [2.76, 0.124, 5.619], [0.438, 2.083, 5.849], [9.381, 5.098, 9.687], [2.792, 8.955, 5.206], [3.861, 2.064, 11.282], [9.123, 8.103, 10.831], [8.304, 5.201, 12.57], [8.401, 5.029, 10.964], [0.111, 6.113, 10.041], [0.823, 3.657, 5.464], [4.926, 7.642, 11.378], [6.15, 1.055, 9.782], [1.263, 8.534, 10.305], [7.717, 1.296, 14.095], [3.402, 0.549, 14.682], [3.788, 9.513, 8.007], [1.086, 4.467, 7.915], [6.609, 2.054, 5.354], [2.963, 7.455, 6.036], [4.482, 6.899, 9.998], [4.731, 3.863, 5.729], [7.416, 9.436, 15.294], [4.42, 5.325, 9.62], [4.02, 1.155, 5.201], [2.743, 3.082, 10.709], [0.627, 7.199, 12.406], [6.407, 8.301, 11.228], [8.201, 5.135, 7.036], [9.337, 1.757, 5.606], [6.716, 5.608, 6.467], [2.029, 0.111, 11.729], [8.079, 3.522, 7.064], [2.84, 0.066, 7.238], [6.01, 0.874, 8.229], [5.458, 4.656, 10.735], [5.057, 2.26, 5.887], [9.622, 5.495, 6.266], [2.779, 1.397, 12.471], [8.303, 10.265, 14.207], [3.342, 8.028, 7.514], [1.396, 0.926, 5.159], [5.08, 5.308, 6.454], [2.559, 9.362, 10.824], [5.337, 4.934, 12.391], [7.493, 1.018, 7.55], [3.01, 9.671, 15.332], [4.358, 1.485, 15.62], [1.676, 6.366, 6.053], [1.806, 2.852, 12.055], [7.905, 8.174, 11.896], [9.971, 3.552, 9.484], [4.261, 6.503, 5.656], [3.445, 9.752, 9.563], [6.832, 4.53, 12.961], [0.707, 5.04, 6.403], [0.156, 7.502, 10.916], [0.707, 1.94, 7.431], [3.042, 4.612, 10.234], [5.08, 1.998, 7.5], [8.074, 9.541, 12.734], [9.792, 4.77, 22.3], [4.992, 10.386, 18.058], [8.052, 7.807, 18.085], [4.541, 2.183, 23.406], [8.041, 2.184, 23.408], [5.77, 3.633, 16.304], [6.29, 6.132, 23.781], [11.034, 6.098, 16.405], [2.814, 2.315, 19.955], [6.305, 7.569, 20.059], [9.803, 7.611, 20.0], [9.758, 9.052, 18.544], [1.037, 8.906, 22.024], [9.793, 3.327, 23.83], [4.54, 8.905, 22.021], [1.15, 5.162, 18.231], [8.016, 10.321, 18.203], [4.544, 6.184, 21.822], [8.028, 2.57, 17.996], [9.89, 7.34, 15.495], [8.035, 8.904, 22.023], [9.785, 10.018, 22.307], [8.038, 6.185, 21.822], [9.786, 0.884, 23.78], [4.507, 5.004, 18.266], [1.102, 6.539, 19.734], [6.288, 10.022, 22.31], [8.045, 3.655, 22.014], [2.79, 3.325, 23.824], [1.04, 1.132, 19.663], [6.255, 2.309, 19.797], [6.339, 3.85, 18.465], [9.748, 5.033, 20.043], [1.041, 6.186, 21.821], [6.293, 4.772, 22.299], [6.289, 0.887, 23.787], [1.037, 7.429, 23.41], [6.296, 10.272, 20.221], [4.539, 7.43, 23.41], [4.398, 2.445, 18.033], [9.784, 8.573, 23.835], [2.764, 5.052, 20.195], [9.755, 3.748, 18.367], [2.842, 7.515, 19.629], [8.071, 6.417, 19.713], [1.039, 2.182, 23.404], [2.788, 6.13, 23.777], [4.543, 3.654, 22.012], [2.789, 0.883, 23.777], [1.036, 0.935, 21.821], [5.02, 7.592, 17.793], [8.035, 1.208, 19.723], [8.035, 7.429, 23.411], [1.018, 2.622, 18.183], [2.693, 3.769, 18.592], [2.788, 10.017, 22.305], [6.352, 8.954, 18.608], [4.553, 6.472, 19.665], [2.829, 10.337, 20.078], [9.745, 2.282, 19.88], [6.334, 5.037, 20.138], [9.741, 10.27, 20.19], [4.546, 0.935, 21.823], [2.788, 8.573, 23.833], [4.504, 1.037, 19.703], [10.05, 4.309, 16.362], [8.036, 0.935, 21.824], [1.041, 3.655, 22.01], [6.286, 8.576, 23.839], [2.792, 4.769, 22.299], [9.789, 6.132, 23.779], [6.291, 3.329, 23.825], [2.038, 6.341, 15.191], [0.695, 7.618, 17.872], [2.859, 9.11, 17.765], [10.055, 2.443, 14.579], [8.016, 6.835, 12.872], [0.964, 8.74, 14.234], [7.705, 7.097, 15.709], [6.772, 1.046, 16.371], [7.929, 5.129, 18.115], [2.114, 1.414, 14.068], [4.146, 0.608, 13.216], [0.749, 10.357, 18.124], [4.25, 5.841, 15.809], [6.223, 1.472, 11.971], [1.655, 5.167, 13.038], [3.03, 3.778, 16.356]]}, "run_times": ["melt and quench of 2 cells with the learned potential PET-MAD, 64 runs (160 atoms): 2,060 to 5,392 s each on 4 vCPUs (AMD EPYC, Intel Xeon).", "r²SCAN relaxation, 127 runs (160 atoms): 83 to 706 s each on 16 vCPUs (AMD EPYC, Intel Xeon).", "HSE06 single point, 4 runs (160 atoms): 406 to 810 s each on 16 vCPUs (AMD EPYC, Intel Xeon)."]}